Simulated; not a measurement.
{"formula": "BiCuS2", "space_group": "R-3m", "property": "Bader charges", "method": {"name": "r²SCAN+rVV10, with Bader's analysis of the density", "program": "our DFT code", "known_error": "In our tests on over 100 crystals, our DFT code's and VASP's mean charges of an element differed by 0.01 e in the median, and by about 0.3 e at most, in perchlorates, where our DFT code's match a calculation with all the electrons."}, "notes": ["A Bader charge is not an oxidation state: in a salt it's usually smaller, and in an alloy it also counts how the atoms share the space.", "Our own script averages the atoms' charges, and gives any maximum of the density on a bond between two like atoms of a non-metal or metalloid to those atoms.", "The values leave out spin–orbit coupling.", "The remaining notes are on the crystal's structure and ground state.", "r²SCAN+rVV10 puts Cu's and Ag's filled d levels too high, so such a compound's gap is typically 0.6 to 1.1 eV too narrow, and can close.", "With spin–orbit coupling a gap in r²SCAN+rVV10 is usually too narrow, so it needn't be nearer the real one than the gap without."], "structure": {"cell": {"a": 4.152, "c": 21.468}, "sites": [["Bi", "3a", 0, 0, 0], ["Cu", "3b", 0, 0, 0.5], ["S", "6c", 0, 0, 0.4021]], "relaxed_in": "r²SCAN+rVV10", "starting_structure": "a calculated one from the Alexandria database"}, "values": {"mean_charges_e": {"Bi": 1.41, "Cu": 0.44, "S": -0.93}, "mean_basin_volumes_Å3": {"Bi": 22.1, "Cu": 25.3, "S": 29.7}}, "ground_state": {"method": "r²SCAN+rVV10", "program": "our DFT code", "energy_above_hull_meV_per_atom": 130, "magnetic_order": "none"}, "notes_on_the_results": {"notes": ["The remaining notes are on the crystal's structure and ground state.", "The crystal lies 130 meV per atom above another structure of this formula, a measured one (COD 9003581) in space group Pnma."]}, "run_times": {"this_property": ["Our DFT code, r²SCAN+rVV10 single point with Bader charges (4 atoms, 392 k-points): 10 s on 4 vCPUs (Intel Xeon)."]}}